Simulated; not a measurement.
{"formula": "MgTa5Ir6", "space_group": "Immm", "property": "Bader charges", "method": {"name": "r²SCAN, with Bader's analysis of the density", "program": "our DFT code", "known_error": "In our tests on over 100 crystals, our DFT code's and VASP's mean charges of an element differed by 0.01 e in the median, and by about 0.3 e at most, in perchlorates, where our DFT code's match a calculation with all the electrons."}, "notes": ["Sites are numbered by element in the order of the structure's list, and are given only where an element's atoms differ by 0.05 e or more.", "A Bader charge is not an oxidation state: in a salt it's usually smaller, and in an alloy it also counts how the atoms share the space.", "Our own script averages the atoms' charges, and gives any maximum of the density on a bond between two like atoms of a non-metal or metalloid to those atoms.", "Electrons between the atoms, as in an electride, count as an atom's unless the density has a maximum there.", "The values leave out spin–orbit coupling."], "values": {"mean_charges_e": {"Mg": 1.62, "Ta": 1.38, "Ir": -1.42}, "charges_of_unlike_sites_e": {"Ta1": 1.08, "Ta2": 1.33, "Ta3": 1.59, "Ir1": -1.48, "Ir2": -1.4}, "mean_basin_volumes_Å3": {"Mg": 4.6, "Ta": 12.7, "Ir": 20.0}}, "structure": {"cell": {"a": 4.204, "b": 7.255, "c": 12.335}, "sites": [["Mg", "2a", 0, 0, 0], ["Ta", "2d", 0.5, 0, 0.5], ["Ta", "4i", 0, 0, 0.3559], ["Ta", "4j", 0.5, 0, 0.1809], ["Ir", "4h", 0, 0.2793, 0.5], ["Ir", "8l", 0, 0.2334, 0.1687]], "relaxed_in": "r²SCAN", "starting_structure": "a calculated one from the Alexandria database"}, "ground_state": {"method": "r²SCAN", "program": "our DFT code", "energy_above_hull_meV_per_atom": 5, "magnetic_order": "none"}, "run_times": {"this_property": ["Our DFT code, r²SCAN single point with Bader charges (12 atoms, 480 k-points): 16 s on 16 vCPUs (AMD EPYC)."]}}